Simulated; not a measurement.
{"material": "amorphous Al₅₂Si₄₈ oxide", "family": "amorphous high-κ oxides", "design": {"base": "Al", "second": "Si", "second_percent": 48, "third": null, "third_percent": 0, "fourth": null, "fourth_percent": 0, "nitrogen": 0}, "nominal_atomic_percent": {"Al": 18.98, "O": 63.5, "Si": 17.52}, "method": "One cell of this glass, which learned potentials quenched from the melt and DFT then relaxed. One cell's values scatter about the glass's. Springs kept the hot anions from pairing. So fast a quench leaves more disorder than a real glass has, and the composition may really crystallise or unmix. VASP then calculated the cells in r²SCAN+rVV10 at one k-point, without spin. A cell counts as relaxed if no force is over 0.15 eV/Å. A learned potential proposes how the ions follow a strain or a field, and directions in which it slides are pinned. That can leave one cell's modulus a fifth too high. The moduli are Voigt's averages, an upper bound. Neighbours are counted within 1.32 times the cation's usual distance to its three nearest anions, and their means are over the cations. The mean bond length averages each kind of bond's median. The formation energy is from the elements' crystals and molecules, whose runs had their own cutoff and k-meshes, with no correction. The electrons' responses are plain r²SCAN's. The spectrum is of independent electrons on a finer mesh, with the empty bands raised by HSE06's shift. Tauc's line is fitted where α is 30,000 to 200,000 per cm, and no gap is given where it ends well below the cells' lowest transitions. The index is at 633 nm, from ε∞ in a finite field, with that spectrum's dispersion.", "check_against_measurements": {"summary": "Against measurements on dense films and bulk glasses of oxides and oxynitrides, this method's mean error, and its root-mean-square error in a change, were: density 1% low and 5% (45 cases); Young's modulus 18% low and 21% (29 cases); index 1% high and 3% (34 cases); dielectric constant κ 3% low and 37% (76 cases); Tauc gap 13% low and 23% (31 cases, and 1 with no value). Over amorphous materials of all sorts, they were 1% high and 2% for 50 bond lengths, and 1% high and 13% for 53 coordination numbers. No formation energy or thermal conductivity was compared.", "properties": {"density": {"bar": "met", "least_change_taken_as_resolved": "12%"}, "Young's modulus": {"bar": "missed, with an error in a change of 21% (23% among films), against a bar of 11% and 64% for predicting no change", "least_change_taken_as_resolved": "26%"}, "refractive index": {"bar": "missed, with an error in a change of 4.1% among films, against a bar of 3.5% and 19% for predicting no change", "least_change_taken_as_resolved": "7%"}, "dielectric constant κ": {"bar": "missed, with an error in a change of 37% (45% among films), against a bar of 15% and 90% for predicting no change", "least_change_taken_as_resolved": "57%"}, "Tauc gap": {"bar": "missed, with an error in a change of 23%, against a bar of 9% and 39% for predicting no change", "least_change_taken_as_resolved": "26%"}, "mean bond length": {"bar": "missed, with an error in a change of 2.7% among films, against a bar of 2% and 22% for predicting no change", "least_change_taken_as_resolved": "4%"}, "mean coordination number": {"bar": "missed, with an error in a change of 13% (15% among films), against a bar of 10% and 69% for predicting no change", "least_change_taken_as_resolved": "17%"}}}, "atoms_in_the_cell": {"Al": 18, "O": 61, "Si": 17}, "density_g_per_cm3": 2.583, "youngs_modulus_gpa": 94.225, "mean_coordination": 4.229, "mean_bond_length_angstrom": 1.717, "formation_energy_ev_per_atom": -3.047, "bulk_modulus_gpa": 64.961, "shear_modulus_gpa": 37.443, "failures": [], "structure_from_the_learned_potential": {"cubic_cell_side_angstrom": 10.786, "positions_angstrom": {"Al": [[9.661, 3.322, 9.332], [6.831, 8.963, 9.616], [7.624, 10.744, 4.067], [10.633, 0.308, 0.889], [7.676, 10.148, 1.048], [9.124, 0.527, 8.989], [6.318, 1.727, 7.671], [6.92, 3.106, 4.751], [2.109, 5.008, 2.823], [4.815, 1.057, 1.367], [0.45, 6.83, 7.911], [2.006, 4.271, 5.363], [2.148, 4.79, 10.069], [7.527, 9.979, 6.641], [0.954, 9.878, 8.736], [3.799, 7.161, 1.231], [6.444, 7.985, 2.244], [2.773, 7.68, 9.45]], "O": [[3.006, 5.506, 5.98], [3.586, 8.627, 10.752], [0.613, 1.83, 1.2], [7.193, 6.807, 3.29], [10.702, 10.776, 9.904], [5.61, 2.43, 9.053], [1.754, 5.545, 8.363], [4.872, 10.719, 2.676], [7.746, 0.568, 7.726], [0.683, 3.611, 9.841], [6.994, 7.078, 9.407], [2.465, 9.474, 2.826], [7.755, 4.646, 4.952], [8.917, 0.726, 1.364], [5.513, 6.643, 0.943], [4.305, 4.542, 7.936], [8.833, 10.081, 5.39], [7.555, 8.569, 7.671], [9.619, 3.92, 6.349], [1.463, 4.399, 1.304], [10.302, 1.411, 5.61], [7.906, 5.721, 0.555], [9.046, 4.986, 2.802], [6.381, 10.34, 5.309], [10.136, 2.049, 8.12], [9.554, 6.873, 8.361], [3.861, 0.522, 0.066], [6.561, 0.882, 0.808], [3.721, 7.176, 8.067], [4.731, 8.23, 2.665], [7.517, 3.222, 1.435], [3.976, 9.744, 4.938], [8.201, 10.069, 9.998], [1.281, 3.148, 6.432], [10.669, 10.188, 7.317], [3.418, 3.624, 10.139], [7.521, 9.601, 2.757], [7.031, 3.058, 6.619], [2.769, 6.349, 10.629], [5.427, 3.718, 4.186], [0.594, 10.043, 4.645], [7.495, 5.91, 6.994], [5.853, 4.746, 9.992], [5.362, 9.759, 9.197], [0.677, 7.056, 6.221], [6.776, 8.711, 0.63], [2.78, 3.641, 3.864], [9.403, 6.639, 4.774], [7.542, 1.665, 4.046], [8.576, 1.992, 10.024], [5.034, 0.788, 6.953], [2.685, 10.074, 8.852], [0.628, 7.717, 3.553], [3.037, 6.334, 2.513], [9.739, 3.888, 0.546], [8.479, 4.26, 8.529], [0.931, 5.256, 4.235], [4.211, 1.514, 4.654], [0.08, 9.801, 1.986], [4.323, 2.524, 2.1], [1.096, 8.108, 8.948]], "Si": [[10.379, 10.593, 5.762], [0.924, 9.272, 3.239], [7.865, 1.835, 0.707], [4.233, 2.817, 3.662], [10.566, 2.636, 6.628], [0.231, 6.697, 4.735], [8.007, 7.01, 8.034], [8.499, 4.514, 1.4], [6.49, 6.025, 10.624], [3.937, 10.056, 9.898], [4.002, 9.54, 3.301], [4.814, 0.249, 5.474], [3.293, 5.733, 7.516], [8.254, 5.848, 3.973], [4.764, 3.762, 9.297], [0.508, 3.297, 0.672], [8.109, 4.357, 6.904]]}}, "structure_relaxed_by_dft": {"cubic_cell_side_angstrom": 10.762, "positions_angstrom": {"Al": [[9.635, 3.316, 9.317], [6.825, 8.944, 9.584], [7.596, 10.714, 4.05], [10.609, 0.301, 0.879], [7.668, 10.113, 1.042], [9.104, 0.53, 8.967], [6.309, 1.719, 7.668], [6.896, 3.093, 4.748], [2.093, 5.013, 2.822], [4.809, 1.056, 1.362], [0.451, 6.815, 7.902], [2.004, 4.254, 5.352], [2.148, 4.783, 10.055], [7.501, 9.955, 6.624], [0.954, 9.859, 8.704], [3.788, 7.155, 1.225], [6.431, 7.965, 2.237], [2.772, 7.673, 9.425]], "O": [[3.016, 5.483, 5.959], [3.593, 8.616, 10.724], [0.62, 1.817, 1.2], [7.18, 6.785, 3.282], [10.684, 10.759, 9.871], [5.609, 2.407, 9.061], [1.757, 5.536, 8.343], [4.849, 10.701, 2.677], [7.729, 0.564, 7.709], [0.685, 3.605, 9.813], [6.972, 7.062, 9.384], [2.452, 9.452, 2.807], [7.748, 4.621, 4.943], [8.899, 0.727, 1.368], [5.495, 6.624, 0.949], [4.306, 4.518, 7.923], [8.8, 10.064, 5.368], [7.544, 8.552, 7.658], [9.613, 3.923, 6.342], [1.464, 4.397, 1.3], [10.273, 1.412, 5.588], [7.9, 5.722, 0.559], [9.05, 4.982, 2.801], [6.353, 10.312, 5.292], [10.106, 2.038, 8.105], [9.532, 6.848, 8.342], [3.848, 0.531, 0.063], [6.543, 0.872, 0.814], [3.729, 7.16, 8.051], [4.723, 8.21, 2.663], [7.498, 3.224, 1.441], [3.945, 9.724, 4.935], [8.191, 10.048, 9.979], [1.297, 3.129, 6.429], [10.645, 10.156, 7.29], [3.417, 3.617, 10.14], [7.5, 9.562, 2.748], [7.017, 3.04, 6.609], [2.77, 6.34, 10.602], [5.41, 3.724, 4.186], [0.589, 10.028, 4.615], [7.458, 5.895, 6.969], [5.857, 4.724, 9.976], [5.364, 9.751, 9.161], [0.689, 7.056, 6.216], [6.754, 8.685, 0.619], [2.769, 3.645, 3.843], [9.374, 6.62, 4.794], [7.5, 1.657, 4.021], [8.553, 1.989, 10.003], [5.017, 0.805, 6.936], [2.686, 10.044, 8.817], [0.603, 7.694, 3.542], [2.995, 6.357, 2.505], [9.723, 3.871, 0.546], [8.453, 4.257, 8.514], [0.924, 5.243, 4.24], [4.178, 1.521, 4.639], [0.066, 9.754, 1.956], [4.33, 2.531, 2.085], [1.094, 8.092, 8.938]], "Si": [[10.349, 10.568, 5.737], [0.911, 9.242, 3.217], [7.84, 1.834, 0.712], [4.219, 2.825, 3.646], [10.55, 2.627, 6.618], [0.227, 6.683, 4.738], [7.982, 6.985, 8.015], [8.491, 4.511, 1.401], [6.478, 6.013, 10.606], [3.939, 10.044, 9.864], [3.983, 9.512, 3.297], [4.79, 0.255, 5.459], [3.298, 5.716, 7.497], [8.24, 5.829, 3.972], [4.761, 3.743, 9.291], [0.518, 3.285, 0.67], [8.091, 4.348, 6.885]]}}, "run_times": ["melt and quench on the learned potential PET-MAD-S 1.6 (with VASP's single points, to correct its pressure), 6 runs (96 to 104 atoms): 4,679 to 5,391 s each on 4 vCPUs (AMD EPYC).", "r²SCAN+rVV10 relaxation in VASP, 6 runs (96 to 104 atoms): 183 to 563 s each on 16 vCPUs (AMD EPYC).", "r²SCAN response to a field in VASP, 4 runs (96 to 104 atoms): 742 to 1,303 s each on 16 vCPUs (AMD EPYC).", "r²SCAN+rVV10 force constants in VASP, 4 runs (96 to 104 atoms): 412 to 605 s each on 16 vCPUs (AMD EPYC, Intel Xeon).", "r²SCAN+rVV10 elastic constants in VASP, 6 runs (96 to 104 atoms): 475 to 1,056 s each on 16 vCPUs (AMD EPYC, Intel Xeon).", "HSE06 levels in VASP, 4 runs (96 to 104 atoms): 97 to 135 s each on 16 vCPUs (AMD EPYC).", "r²SCAN optical spectrum in VASP, 4 runs (96 to 104 atoms): 302 to 648 s each on 16 vCPUs (AMD EPYC, Intel Xeon).", "r²SCAN response to a field in VASP (again, by damped steps, as the Born charges had missed their sum rule) (104 atoms): 1,266 s on 16 vCPUs (Intel Xeon)."]}